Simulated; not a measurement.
{"formula": "Ca2AgSn", "space_group": "P4/mmm", "property": "plasma frequency and Fermi velocity", "method": {"name": "r²SCAN", "program": "The DFT code and BoltzTraP2 26.3.1", "known_error": "In our tests on 28 metals, its plasma frequencies missed the measured ones by 13% in the median and were mostly too high, most of all in the magnets Fe and FeSn, at 1.7 and 2.6 times the measured."}, "notes": ["BoltzTraP2 interpolated the bands from 1170 irreducible k-points. The sums over the Fermi surface are at 300 K, without spin–orbit coupling. The plasma frequency is Drude's, unscreened. All electrons are taken to have one mean free path λ, which isn't calculated. Correlations that make electrons heavier are left out."], "caution": "The crystal's structure or ground state is in some doubt; see the notes after the results.", "structure": {"cell": {"a": 5.411, "c": 3.63}, "sites": [["Ca", "2e", 0, 0.5, 0.5], ["Ag", "1a", 0, 0, 0], ["Sn", "1c", 0.5, 0.5, 0]], "relaxed_in": "r²SCAN", "starting_structure": "a calculated one from the Alexandria database"}, "values": {"plasma_frequency_eV": 3.82, "rms_fermi_velocity_1e5_m_per_s": 5.98, "resistivity_times_mean_free_path_1e-16_ohm_m2": 23.0, "lowest_plasma_frequency_eV": 2.72, "highest_plasma_frequency_eV": 5.39, "resistivity_times_mean_free_path_along_best_axis_1e-16_ohm_m2": 14.0, "resistivity_times_mean_free_path_along_worst_axis_1e-16_ohm_m2": 34.0}, "ground_state": {"method": "r²SCAN", "program": "dft", "energy_above_hull_meV_per_atom": 58, "magnetic_order": "none"}, "notes_on_the_results": {"notes": ["The plasma frequency is 2.72 eV in the ab plane and 5.39 along c, with a root mean square of 3.82. On their own k-mesh, these sums have 0.42 states per eV and atom at the Fermi level.", "The resistivity times λ is 34.0 × 10⁻¹⁶ Ω m² in the ab plane and 14.0 along c, with a harmonic mean of 23.0.", "The remaining notes are on the crystal's structure and ground state.", "Another structure of this formula, one from the Materials Project in space group Fm-3m, lies 33 meV per atom below the crystal."]}, "run_times": {"this_property": ["r²SCAN single point with band energies, 6 runs (4 atoms, 400 k-points): from 7 s (bands at 80 k-points) to 11 s (bands at 320 k-points) on 4 vCPUs (AMD EPYC), summing to 56 s.", "r²SCAN single point with band energies (4 atoms, 400 k-points, bands at 1,170 k-points): 24 s on 16 vCPUs (Intel Xeon).", "BoltzTraP2, band interpolation and Boltzmann transport, 4 runs (4 atoms, 3 bands): from 10 s (80 irreducible k-points) to 16 s (1,170 irreducible k-points) on 4 vCPUs (AMD EPYC), summing to 47 s.", "Together these used 13 vCPU-minutes."]}}